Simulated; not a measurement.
{"material": "amorphous SiO₂/largely crystalline HfO₂ with an oxide layer of 75% V and 25% La", "family": "dipole layers between amorphous silica and largely crystalline hafnia", "design": {"dopant": "La", "codopant": "V", "share": 75}, "added_cations_1e14_per_cm2": {"La": 1.81, "V": 5.44}, "method": "Learned potentials made this structure. NEP89 quenched the two films, and PET-MAD relaxed them, and then, with every mass set to 25 u, melted the middle of the stack at 5000 K, held it at 3200 K for 4.5 ps, cooled it to 1400 K in 9 ps and then to 100 K, and relaxed it. r²SCAN at 500 eV (PAW, Γ point, dipole correction) then relaxed it for up to 12 steps, towards 0.12 eV/Å. Atoms tagged 0 stayed where the potentials put them, and those tagged 2 moved as one body. The undoped stacks' and crystalline oxides' values were calculated beforehand in the DFT code, with the same PAW files. A threshold shift is the vacuum step of a blank, which is the same stack with a layer of HfO₂, less this stack's.", "check_against_measurements": "This method missed its check: for six elements, differences between mean shifts were 0.32 V off, where 0.25 was allowed and predicting no change gives 0.44. That supports a large change's direction, and not its size. The other quantities are unchecked. No measured shift was compared for V.", "limits": "There is no silicon channel, gate metal or fixed charge, and the layer was put at the interface by hand. The potentials have no explicit long-range electrostatics. PET-MAD's energies favour large dipoles more than r²SCAN's do, so it probably exaggerates differences between layers. The slab's free faces can set its gap. The melt's height is fixed by an assumed volume for each oxide, which the added thickness mostly repeats.", "note": "This is one small glass. Its step scatters from glass to glass by 0.6 to 1.2 V, depending on the layer, so only the mean of many is a prediction. A state's shares are as the DFT code divides it among the atoms, and another division would give other shares.", "zero_of_the_shifts": "The blank only adds HfO₂ to HfO₂, which should shift nothing, yet its vacuum step lies 0.26 ± 0.05 V from that of the stack with no layer, for an unknown cause. So the zero of these shifts is unsure by about that much, and those from the blank were mostly more negative than the measured ones.", "threshold_shift_of_all_cells_V": {"mean": -0.343, "standard_error": 0.073, "cells": 127, "mean_from_the_stack_with_no_layer": -0.077}, "r2SCAN": {"vacuum_step_hafnia_less_silica_eV": -1.412, "slab_gap_eV": 2.273, "highest_filled_state_shares": {"O": 0.96, "Si": 0.0, "Hf": 0.04, "La": 0.0, "V": 0.0}, "lowest_empty_state_shares": {"O": 0.25, "Si": 0.0, "Hf": 0.01, "La": 0.01, "V": 0.73}, "threshold_shift_V": -0.283, "largest_force_left_eV_per_angstrom": 0.086, "dopants": {"La": {"effective_coordination_number": 5.84, "oxygen_bond_angstrom": 2.458, "share_of_its_oxygens_on_Si": 0.15, "share_of_its_oxygens_on_Hf": 0.54}, "V": {"effective_coordination_number": 3.84, "oxygen_bond_angstrom": 1.717, "share_of_its_oxygens_on_Si": 0.14, "share_of_its_oxygens_on_Hf": 0.55}}, "Si_O_Si_bridges": 46, "oxygens_on_one_Si": 4, "O_O_bonds": 0}, "structure_from_the_learned_potentials": {"cell_angstrom": [10.5, 10.5, 30.0], "elements": "O O O O O Si Si O O O O O O O Si O O Si O O O Si Si Si Si O O Si O O O Si O Si O O O O O O O Si O O O Si O Si O O Si Si O O Si O Si O O Si Si O O O Si O Si O O Si O Si O O O O Hf Hf O Hf Hf O O O O O O O O Hf O O Hf Hf O Hf O Hf Hf O O O Hf O Hf Hf O Hf O Hf O O O O Hf O Hf Hf O Hf O Hf O Hf O O O O O O O O O O O O O O O Hf Hf Hf O O O O O O O O O O O O La O V V La V O O O O V V O V O O", "tags": "00010000110000011110000101110100111110010010011010111110110100111001111021121221221111122221212221111121122211212212122211121112221211222121211211111111111111111111111111", "positions_angstrom": [[8.595, 2.858, 5.254], [7.49, 2.323, 7.565], [4.572, 2.184, 7.849], [5.675, 0.986, 11.729], [8.938, 7.068, 8.506], [7.246, 3.088, 6.156], [4.482, 1.883, 6.26], [7.182, 4.684, 6.438], [7.191, 3.259, 11.892], [4.726, 9.518, 10.147], [0.291, 10.341, 7.919], [3.583, 8.041, 5.802], [9.866, 8.601, 6.213], [5.073, 6.066, 6.367], [10.054, 2.414, 5.856], [9.659, 4.0, 11.895], [1.805, 3.82, 12.17], [4.23, 3.065, 9.198], [3.088, 2.381, 10.172], [5.875, 2.416, 5.576], [7.478, 7.368, 6.404], [3.532, 6.531, 6.406], [8.811, 2.454, 8.487], [5.761, 2.587, 11.515], [6.568, 6.095, 6.941], [8.686, 3.633, 9.531], [0.312, 7.388, 11.599], [2.256, 10.411, 11.967], [2.935, 6.519, 7.927], [3.789, 4.63, 9.334], [10.207, 0.818, 5.519], [3.209, 9.513, 6.39], [1.927, 0.226, 15.261], [10.243, 8.889, 11.726], [0.87, 9.777, 12.491], [2.261, 10.368, 10.339], [8.986, 1.136, 9.402], [2.65, 5.409, 5.593], [6.499, 6.269, 8.562], [5.659, 2.95, 9.948], [4.184, 0.282, 6.015], [2.167, 3.931, 6.134], [1.333, 5.668, 10.003], [8.343, 9.506, 8.031], [10.048, 2.59, 7.467], [7.712, 6.705, 9.574], [3.657, 9.765, 12.487], [9.527, 10.202, 8.929], [7.929, 5.605, 10.736], [0.786, 3.398, 5.43], [2.931, 2.733, 11.752], [1.763, 6.845, 11.1], [9.983, 9.408, 10.227], [2.589, 7.883, 10.167], [0.351, 3.756, 12.905], [2.064, 4.099, 7.768], [3.201, 9.257, 9.596], [2.675, 6.406, 12.301], [1.741, 9.798, 5.795], [8.318, 4.079, 11.032], [8.673, 8.107, 7.237], [3.147, 9.31, 7.992], [9.373, 7.104, 15.293], [7.335, 6.98, 13.257], [7.438, 8.193, 12.184], [3.262, 2.797, 5.729], [2.335, 5.307, 8.839], [7.385, 7.95, 10.564], [6.155, 9.113, 12.47], [5.067, 9.98, 11.682], [8.849, 8.93, 12.528], [0.245, 10.005, 6.329], [3.943, 2.76, 24.679], [5.218, 2.846, 21.055], [7.688, 0.926, 18.902], [1.501, 2.759, 24.74], [9.006, 0.901, 20.627], [2.65, 4.509, 24.314], [9.151, 8.008, 22.725], [1.276, 2.41, 19.397], [0.062, 6.258, 23.215], [9.191, 9.764, 24.675], [4.894, 6.258, 21.094], [7.077, 7.235, 17.082], [0.832, 7.759, 19.47], [4.913, 9.818, 20.947], [5.282, 1.11, 19.12], [9.191, 2.763, 24.678], [6.749, 2.761, 24.732], [2.649, 1.008, 24.313], [6.43, 1.011, 22.914], [0.069, 4.248, 19.1], [7.896, 4.51, 24.306], [3.923, 4.568, 20.679], [1.501, 9.757, 24.738], [0.064, 2.76, 23.209], [9.153, 1.017, 22.722], [8.938, 1.47, 17.281], [3.906, 1.174, 20.602], [7.727, 9.824, 20.936], [0.192, 2.035, 16.42], [10.131, 1.254, 18.893], [2.65, 8.007, 24.315], [1.158, 5.815, 16.377], [1.025, 5.98, 18.55], [5.312, 6.261, 23.205], [6.426, 4.511, 22.915], [7.897, 8.01, 24.307], [9.524, 6.398, 17.859], [6.558, 2.769, 19.268], [3.903, 1.011, 22.728], [9.337, 4.426, 16.066], [6.75, 6.261, 24.731], [3.943, 9.763, 24.685], [9.571, 8.172, 20.461], [3.901, 8.015, 22.728], [9.088, 8.368, 16.962], [7.9, 1.011, 24.305], [1.178, 1.01, 22.924], [0.065, 9.758, 23.208], [9.876, 6.223, 21.041], [9.183, 4.36, 20.586], [2.351, 0.683, 19.537], [5.312, 2.76, 23.206], [7.618, 4.803, 19.338], [7.908, 2.676, 20.747], [2.679, 2.894, 20.755], [1.176, 4.511, 22.928], [1.503, 6.258, 24.746], [3.946, 6.261, 24.682], [10.408, 9.858, 21.097], [6.751, 9.761, 24.733], [6.143, 9.669, 17.075], [2.359, 3.47, 17.984], [9.148, 4.516, 22.723], [3.899, 4.514, 22.725], [9.191, 6.26, 24.687], [10.426, 2.643, 21.078], [1.178, 8.005, 22.926], [6.42, 9.828, 19.426], [5.312, 9.761, 23.209], [7.906, 5.233, 17.347], [8.709, 10.249, 16.418], [6.428, 8.012, 22.916], [2.338, 5.672, 20.189], [5.174, 5.429, 13.533], [5.112, 7.309, 15.385], [2.13, 8.01, 14.776], [8.451, 8.688, 18.867], [4.416, 3.159, 12.278], [0.085, 2.371, 13.711], [6.91, 5.169, 15.526], [0.43, 5.078, 13.889], [2.341, 1.426, 12.5], [3.336, 7.899, 20.344], [4.244, 4.358, 16.075], [10.259, 5.66, 15.425], [1.189, 1.839, 15.041], [2.976, 5.761, 14.373], [6.213, 6.269, 14.45], [4.939, 4.152, 18.814], [3.53, 8.824, 16.91], [7.591, 3.054, 17.466], [2.268, 3.025, 15.024], [5.472, 8.192, 17.069], [2.082, 9.086, 16.004], [0.605, 8.759, 16.871], [3.68, 4.512, 17.587], [3.128, 6.116, 17.832], [5.265, 8.117, 18.825]]}, "structure_after_r2SCAN": {"cell_angstrom": [10.5, 10.5, 30.0], "elements": "O O O O O Si Si O O O O O O O Si O O Si O O O Si Si Si Si O O Si O O O Si O Si O O O O O O O Si O O O Si O Si O O Si Si O O Si O Si O O Si Si O O O Si O Si O O Si O Si O O O O Hf Hf O Hf Hf O O O O O O O O Hf O O Hf Hf O Hf O Hf Hf O O O Hf O Hf Hf O Hf O Hf O O O O Hf O Hf Hf O Hf O Hf O Hf O O O O O O O O O O O O O O O Hf Hf Hf O O O O O O O O O O O O La O V V La V O O O O V V O V O O", "tags": "00010000110000011110000101110100111110010010011010111110110100111001111021121221221111122221212221111121122211212212122211121112221211222121211211111111111111111111111111", "positions_angstrom": [[8.595, 2.858, 5.254], [7.49, 2.323, 7.565], [4.572, 2.184, 7.849], [5.723, 0.996, 11.672], [8.938, 7.068, 8.506], [7.246, 3.088, 6.156], [4.482, 1.883, 6.26], [7.182, 4.684, 6.438], [7.265, 3.235, 11.877], [4.759, 9.509, 10.136], [0.291, 10.341, 7.919], [3.583, 8.041, 5.802], [9.866, 8.601, 6.213], [5.073, 6.066, 6.367], [10.054, 2.414, 5.856], [9.712, 4.066, 11.955], [1.866, 3.862, 12.154], [4.26, 3.084, 9.192], [3.144, 2.396, 10.186], [5.875, 2.416, 5.576], [7.478, 7.368, 6.404], [3.532, 6.531, 6.406], [8.811, 2.454, 8.487], [5.82, 2.6, 11.491], [6.568, 6.095, 6.941], [8.767, 3.622, 9.554], [0.361, 7.423, 11.639], [2.311, 10.459, 11.964], [2.935, 6.519, 7.927], [3.795, 4.642, 9.33], [10.207, 0.818, 5.519], [3.209, 9.513, 6.39], [2.087, 0.366, 15.269], [10.3, 8.933, 11.715], [0.921, 9.828, 12.48], [2.318, 10.415, 10.336], [8.972, 1.128, 9.398], [2.65, 5.409, 5.593], [6.499, 6.269, 8.562], [5.698, 2.996, 9.933], [4.184, 0.282, 6.015], [2.167, 3.931, 6.134], [1.346, 5.693, 10.008], [8.343, 9.506, 8.031], [10.048, 2.59, 7.467], [7.721, 6.698, 9.576], [3.708, 9.804, 12.48], [9.527, 10.202, 8.929], [7.951, 5.593, 10.728], [0.786, 3.398, 5.43], [2.994, 2.768, 11.759], [1.794, 6.871, 11.098], [10.041, 9.402, 10.201], [2.587, 7.921, 10.162], [0.44, 3.856, 12.94], [2.064, 4.099, 7.768], [3.224, 9.28, 9.594], [2.746, 6.421, 12.267], [1.741, 9.798, 5.795], [8.389, 4.087, 11.048], [8.673, 8.107, 7.237], [3.147, 9.31, 7.992], [9.595, 7.279, 15.352], [7.484, 7.05, 13.279], [7.506, 8.241, 12.176], [3.262, 2.797, 5.729], [2.335, 5.307, 8.839], [7.429, 7.95, 10.569], [6.194, 9.122, 12.461], [5.112, 9.992, 11.662], [8.892, 9.027, 12.489], [0.245, 10.005, 6.329], [4.131, 2.974, 24.757], [5.421, 3.059, 21.122], [7.9, 1.129, 18.95], [1.69, 2.973, 24.818], [9.21, 1.109, 20.697], [2.839, 4.723, 24.392], [9.339, 8.222, 22.803], [1.477, 2.65, 19.474], [0.251, 6.472, 23.293], [9.38, 9.978, 24.753], [5.1, 6.456, 21.164], [7.32, 7.479, 17.119], [1.075, 7.952, 19.54], [5.093, 10.028, 21.006], [5.494, 1.331, 19.189], [9.379, 2.977, 24.756], [6.938, 2.975, 24.81], [2.838, 1.222, 24.391], [6.619, 1.225, 22.992], [0.259, 4.464, 19.169], [8.085, 4.724, 24.384], [4.134, 4.762, 20.76], [1.69, 9.971, 24.816], [0.252, 2.974, 23.287], [9.342, 1.231, 22.8], [9.166, 1.688, 17.358], [4.109, 1.386, 20.666], [7.896, 10.066, 21.007], [0.456, 2.245, 16.534], [10.34, 1.485, 18.978], [2.838, 8.221, 24.393], [1.375, 5.944, 16.406], [1.255, 6.168, 18.587], [5.5, 6.475, 23.283], [6.615, 4.725, 22.994], [8.086, 8.224, 24.385], [9.756, 6.603, 17.922], [6.77, 2.984, 19.327], [4.091, 1.225, 22.806], [9.528, 4.616, 16.137], [6.939, 6.475, 24.809], [4.132, 9.977, 24.763], [9.831, 8.366, 20.52], [4.09, 8.229, 22.806], [9.327, 8.57, 17.023], [8.088, 1.225, 24.383], [1.367, 1.224, 23.002], [0.254, 9.972, 23.286], [10.098, 6.425, 21.12], [9.383, 4.574, 20.66], [2.57, 0.931, 19.569], [5.501, 2.974, 23.284], [7.83, 5.034, 19.414], [8.116, 2.885, 20.8], [2.874, 3.105, 20.841], [1.365, 4.725, 23.006], [1.692, 6.472, 24.824], [4.134, 6.475, 24.76], [10.604, 10.072, 21.171], [6.939, 9.975, 24.811], [6.375, 9.899, 17.069], [2.54, 3.792, 18.079], [9.336, 4.73, 22.801], [4.088, 4.728, 22.803], [9.38, 6.474, 24.765], [10.629, 2.86, 21.153], [1.367, 8.219, 23.004], [6.631, 10.054, 19.492], [5.5, 9.975, 23.288], [8.123, 5.458, 17.428], [8.993, 10.461, 16.504], [6.616, 8.226, 22.994], [2.563, 5.856, 20.224], [5.334, 5.503, 13.616], [5.353, 7.472, 15.41], [2.353, 8.14, 14.805], [8.72, 8.902, 18.938], [4.488, 3.178, 12.276], [0.219, 2.505, 13.82], [7.102, 5.328, 15.628], [0.57, 5.191, 13.909], [2.398, 1.469, 12.51], [3.564, 8.085, 20.391], [4.416, 4.603, 16.144], [10.46, 5.824, 15.464], [1.374, 1.999, 15.11], [3.135, 5.868, 14.352], [6.387, 6.373, 14.511], [5.152, 4.386, 18.867], [3.812, 9.048, 16.869], [7.816, 3.274, 17.556], [2.482, 3.161, 15.026], [5.693, 8.434, 17.088], [2.315, 9.242, 16.013], [0.878, 8.893, 16.928], [3.887, 4.793, 17.662], [3.36, 6.413, 17.89], [5.498, 8.363, 18.854]]}, "run_times": ["melt and quench of 2 cells with the learned potential PET-MAD, 64 runs (170 atoms): 3,049 to 9,246 s each on 4 vCPUs (AMD EPYC).", "r²SCAN relaxation, 128 runs (170 atoms): 120 to 1,245 s each on 16 vCPUs (AMD EPYC, Intel Xeon).", "HSE06 single point, 4 runs (170 atoms): 857 to 1,393 s each on 16 vCPUs (AMD EPYC, Intel Xeon)."]}